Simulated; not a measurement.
{"material": "amorphous SiO₂/largely crystalline HfO₂ with an oxide layer of 50% La and 50% U", "family": "dipole layers between amorphous silica and largely crystalline hafnia", "design": {"dopant": "U", "codopant": "La", "share": 50}, "added_cations_1e14_per_cm2": {"La": 3.63, "U": 3.63}, "method": "Learned potentials made this structure. NEP89 quenched the two films, and PET-MAD relaxed them, and then, with every mass set to 25 u, melted the middle of the stack at 5000 K, held it at 3200 K for 4.5 ps, cooled it to 1400 K in 9 ps and then to 100 K, and relaxed it. r²SCAN at 500 eV (PAW, Γ point, dipole correction) then relaxed it for up to 12 steps, towards 0.12 eV/Å. Atoms tagged 0 stayed where the potentials put them, and those tagged 2 moved as one body. The undoped stacks' and crystalline oxides' values were calculated beforehand in the DFT code, with the same PAW files. A threshold shift is the vacuum step of a blank, which is the same stack with a layer of HfO₂, less this stack's.", "check_against_measurements": "This method missed its check: for six elements, differences between mean shifts were 0.32 V off, where 0.25 was allowed and predicting no change gives 0.44. That supports a large change's direction, and not its size. The other quantities are unchecked. No measured shift was compared for U.", "limits": "There is no silicon channel, gate metal or fixed charge, and the layer was put at the interface by hand. The potentials have no explicit long-range electrostatics. PET-MAD's energies favour large dipoles more than r²SCAN's do, so it probably exaggerates differences between layers. The slab's free faces can set its gap. The melt's height is fixed by an assumed volume for each oxide, which the added thickness mostly repeats.", "note": "This is one small glass. Its step scatters from glass to glass by 0.6 to 1.2 V, depending on the layer, so only the mean of many is a prediction. A state's shares are as the DFT code divides it among the atoms, and another division would give other shares.", "zero_of_the_shifts": "The blank only adds HfO₂ to HfO₂, which should shift nothing, yet its vacuum step lies 0.26 ± 0.05 V from that of the stack with no layer, for an unknown cause. So the zero of these shifts is unsure by about that much, and those from the blank were mostly more negative than the measured ones.", "threshold_shift_of_all_cells_V": {"mean": -0.339, "standard_error": 0.064, "cells": 125, "mean_from_the_stack_with_no_layer": -0.081}, "r2SCAN": {"vacuum_step_hafnia_less_silica_eV": -0.877, "slab_gap_eV": 1.237, "highest_filled_state_shares": {"Si": 0.0, "O": 0.94, "Hf": 0.05, "La": 0.0, "U": 0.0}, "lowest_empty_state_shares": {"Si": 0.0, "O": 0.11, "Hf": 0.0, "La": 0.0, "U": 0.88}, "threshold_shift_V": -0.542, "largest_force_left_eV_per_angstrom": 0.109, "dopants": {"La": {"effective_coordination_number": 6.47, "oxygen_bond_angstrom": 2.477, "share_of_its_oxygens_on_Si": 0.33, "share_of_its_oxygens_on_Hf": 0.58}, "U": {"effective_coordination_number": 4.27, "oxygen_bond_angstrom": 2.0, "share_of_its_oxygens_on_Si": 0.33, "share_of_its_oxygens_on_Hf": 0.33}}, "Si_O_Si_bridges": 40, "oxygens_on_one_Si": 16, "O_O_bonds": 0}, "structure_from_the_learned_potentials": {"cell_angstrom": [10.5, 10.5, 30.0], "elements": "Si O O Si Si Si Si O O Si Si O Si O O O O O O Si O O Si O O O O Si O Si O Si O O O O O O Si O O O Si O Si O Si Si O Si O Si Si O O Si O O O O O O O Si O Si O O O O O O O O O Hf Hf Hf O O O Hf O Hf O Hf O Hf Hf Hf O O O Hf O O Hf Hf O O Hf Hf O O O Hf O O Hf O O Hf O O O O O Hf Hf O O Hf O O Hf O O Hf Hf O O O O O O O O O O O Hf O O O O O O O La O O La U O O O O O La U O O O O O U O U La O", "tags": "00011000001101010111011001100101111101110100111110001101111001001010101012121222221222212211211211212121112211121121212211221222211121121121112211111111111111111111111111", "positions_angstrom": [[0.76, 0.581, 5.996], [4.452, 4.374, 8.162], [8.65, 3.185, 6.885], [4.905, 6.455, 17.15], [9.827, 5.274, 10.472], [4.683, 7.5, 6.696], [5.706, 1.906, 6.089], [0.191, 9.733, 6.703], [2.17, 0.05, 5.344], [8.631, 1.666, 6.296], [6.097, 7.063, 10.585], [7.004, 6.73, 9.301], [9.533, 9.768, 7.846], [5.155, 9.872, 14.942], [4.379, 6.017, 6.083], [0.407, 4.714, 11.56], [1.183, 1.844, 6.922], [2.805, 1.376, 11.816], [6.157, 6.011, 11.829], [5.726, 3.132, 13.918], [5.341, 3.475, 5.824], [5.395, 9.949, 9.488], [7.473, 5.342, 12.624], [3.704, 10.429, 7.599], [3.813, 7.754, 8.052], [4.489, 9.345, 12.215], [10.183, 6.814, 10.001], [9.352, 4.511, 7.489], [2.787, 3.875, 6.186], [0.628, 4.453, 13.194], [4.206, 8.718, 5.705], [7.213, 4.97, 18.114], [10.28, 9.527, 9.282], [8.472, 5.186, 11.377], [10.129, 6.516, 19.091], [2.124, 3.726, 15.987], [7.197, 1.58, 5.546], [6.644, 8.483, 11.216], [3.199, 4.374, 9.231], [4.496, 7.217, 10.399], [8.646, 0.603, 7.539], [3.604, 3.936, 10.728], [1.56, 3.396, 7.133], [2.054, 3.38, 8.678], [3.17, 7.318, 9.456], [1.288, 5.79, 13.865], [0.329, 8.331, 10.286], [3.905, 2.427, 11.203], [1.964, 8.237, 9.992], [7.62, 7.162, 7.844], [9.89, 1.242, 5.303], [4.726, 0.668, 8.629], [5.64, 9.792, 11.098], [1.743, 3.253, 13.205], [8.622, 8.436, 7.841], [1.845, 1.653, 13.15], [0.924, 9.891, 15.752], [4.236, 1.689, 9.799], [4.885, 3.8, 15.116], [9.582, 4.357, 9.085], [0.354, 4.46, 6.854], [5.99, 0.686, 11.774], [4.675, 0.869, 5.369], [4.265, 4.461, 6.538], [8.792, 0.726, 15.26], [3.661, 10.243, 5.974], [2.548, 5.837, 9.311], [8.454, 5.859, 7.26], [10.493, 8.736, 11.79], [5.608, 1.663, 7.706], [6.942, 3.962, 13.287], [6.298, 7.531, 6.957], [2.513, 1.584, 20.661], [6.721, 1.544, 24.695], [2.653, 8.622, 20.576], [5.283, 1.543, 23.169], [6.256, 1.724, 19.093], [0.038, 5.038, 23.165], [6.395, 10.292, 22.882], [9.166, 5.037, 24.633], [3.869, 6.798, 22.689], [0.033, 1.542, 23.166], [7.848, 8.658, 20.272], [5.28, 8.544, 23.174], [3.867, 10.296, 22.686], [7.868, 10.291, 24.267], [9.127, 3.282, 22.681], [3.712, 6.754, 20.549], [7.871, 6.79, 24.267], [7.871, 3.287, 24.265], [7.755, 6.38, 13.807], [7.613, 8.952, 14.558], [3.91, 8.548, 24.647], [1.016, 5.016, 19.528], [5.63, 5.026, 17.586], [9.121, 6.792, 22.682], [3.712, 10.346, 20.49], [9.123, 10.28, 20.612], [1.469, 8.543, 24.694], [10.275, 4.973, 21.105], [2.618, 6.792, 24.271], [8.799, 3.375, 20.594], [6.404, 3.291, 22.874], [5.303, 10.338, 19.091], [10.241, 10.481, 19.005], [0.992, 1.615, 19.25], [1.154, 3.29, 22.874], [6.726, 5.038, 24.694], [4.688, 0.524, 13.408], [2.427, 0.046, 18.7], [7.413, 6.497, 18.75], [2.62, 3.29, 24.268], [0.477, 6.795, 16.544], [2.339, 6.464, 19.037], [1.147, 6.792, 22.881], [4.698, 3.009, 18.74], [1.145, 10.293, 22.88], [8.807, 6.726, 20.569], [2.616, 10.294, 24.271], [9.162, 8.542, 24.637], [2.41, 4.954, 20.992], [6.303, 8.544, 19.034], [3.911, 1.543, 24.643], [3.876, 3.289, 22.685], [3.689, 3.372, 20.594], [6.396, 6.793, 22.883], [1.474, 5.04, 24.694], [0.032, 8.543, 23.167], [5.287, 5.04, 23.17], [10.199, 8.24, 14.446], [5.058, 1.647, 20.99], [10.247, 8.544, 21.043], [9.117, 10.293, 22.68], [7.837, 5.074, 20.979], [10.197, 3.334, 19.057], [6.722, 8.542, 24.697], [3.507, 5.884, 16.563], [5.141, 8.419, 20.936], [1.469, 1.546, 24.695], [8.206, 4.839, 16.833], [6.992, 0.064, 15.841], [2.723, 8.546, 16.764], [3.915, 5.041, 24.639], [9.161, 1.537, 24.64], [0.978, 1.665, 17.14], [2.3, 3.498, 18.808], [8.518, 0.251, 12.39], [7.244, 9.139, 17.338], [9.521, 2.794, 16.037], [10.29, 1.571, 21.044], [5.862, 7.115, 16.062], [1.098, 8.418, 18.849], [3.661, 3.632, 16.953], [3.185, 7.736, 14.175], [6.962, 1.475, 17.272], [9.896, 3.974, 14.125], [7.349, 3.61, 19.004], [7.818, 1.421, 20.329], [5.629, 7.765, 13.835], [9.486, 9.736, 13.467], [4.765, 7.264, 18.567], [4.908, 5.067, 20.952], [3.877, 1.426, 16.797], [2.893, 1.075, 14.292], [4.724, 2.697, 12.635], [1.83, 7.222, 15.322], [0.511, 0.837, 13.251], [2.402, 0.217, 16.444], [8.44, 7.144, 15.991], [6.158, 1.642, 14.415]]}, "structure_after_r2SCAN": {"cell_angstrom": [10.5, 10.5, 30.0], "elements": "Si O O Si Si Si Si O O Si Si O Si O O O O O O Si O O Si O O O O Si O Si O Si O O O O O O Si O O O Si O Si O Si Si O Si O Si Si O O Si O O O O O O O Si O Si O O O O O O O O O Hf Hf Hf O O O Hf O Hf O Hf O Hf Hf Hf O O O Hf O O Hf Hf O O Hf Hf O O O Hf O O Hf O O Hf O O O O O Hf Hf O O Hf O O Hf O O Hf Hf O O O O O O O O O O O Hf O O O O O O O La O O La U O O O O O La U O O O O O U O U La O", "tags": "00011000001101010111011001100101111101110100111110001101111001001010101012121222221222212211211211212121112211121121212211221222211121121121112211111111111111111111111111", "positions_angstrom": [[0.76, 0.581, 5.996], [4.452, 4.374, 8.162], [8.65, 3.185, 6.885], [4.988, 6.551, 16.945], [9.884, 5.311, 10.411], [4.683, 7.5, 6.696], [5.706, 1.906, 6.089], [0.191, 9.733, 6.703], [2.17, 0.05, 5.344], [8.631, 1.666, 6.296], [6.088, 7.023, 10.544], [6.992, 6.687, 9.27], [9.533, 9.768, 7.846], [5.179, 9.919, 14.832], [4.379, 6.017, 6.083], [0.449, 4.742, 11.501], [1.183, 1.844, 6.922], [2.817, 1.421, 11.699], [6.163, 5.965, 11.777], [5.879, 3.124, 13.736], [5.341, 3.475, 5.824], [5.443, 9.942, 9.424], [7.527, 5.352, 12.532], [3.704, 10.429, 7.599], [3.813, 7.754, 8.052], [4.52, 9.393, 12.087], [10.249, 6.818, 9.868], [9.352, 4.511, 7.489], [2.787, 3.875, 6.186], [0.677, 4.468, 13.126], [4.206, 8.718, 5.705], [7.323, 5.054, 17.905], [10.291, 9.546, 9.27], [8.536, 5.335, 11.305], [10.318, 6.588, 18.83], [2.373, 3.768, 15.735], [7.197, 1.58, 5.546], [6.668, 8.437, 11.16], [3.186, 4.4, 9.206], [4.488, 7.178, 10.393], [8.646, 0.603, 7.539], [3.615, 3.989, 10.701], [1.56, 3.396, 7.133], [2.054, 3.38, 8.678], [3.172, 7.316, 9.444], [1.343, 5.798, 13.8], [0.367, 8.321, 10.208], [3.917, 2.479, 11.134], [1.997, 8.276, 9.955], [7.62, 7.162, 7.844], [9.89, 1.242, 5.303], [4.726, 0.668, 8.629], [5.728, 9.788, 11.019], [1.796, 3.275, 13.118], [8.622, 8.436, 7.841], [1.889, 1.682, 13.038], [1.217, 9.765, 15.542], [4.282, 1.71, 9.774], [5.101, 3.888, 14.908], [9.582, 4.357, 9.085], [0.354, 4.46, 6.854], [6.146, 0.652, 11.706], [4.675, 0.869, 5.369], [4.265, 4.461, 6.538], [8.92, 0.687, 15.031], [3.661, 10.243, 5.974], [2.516, 5.853, 9.268], [8.454, 5.859, 7.26], [10.538, 8.648, 11.731], [5.608, 1.663, 7.706], [7.106, 3.885, 13.055], [6.298, 7.531, 6.957], [2.772, 1.677, 20.382], [7.008, 1.634, 24.398], [2.913, 8.709, 20.332], [5.57, 1.632, 22.873], [6.502, 1.788, 18.827], [0.325, 5.128, 22.868], [6.682, 10.381, 22.586], [9.452, 5.127, 24.337], [4.156, 6.888, 22.393], [0.32, 1.632, 22.87], [8.091, 8.756, 19.995], [5.567, 8.634, 22.878], [4.154, 10.386, 22.39], [8.155, 10.381, 23.971], [9.414, 3.372, 22.385], [3.924, 6.83, 20.283], [8.158, 6.88, 23.971], [8.158, 3.377, 23.969], [7.745, 6.358, 13.746], [7.64, 9.024, 14.289], [4.196, 8.638, 24.35], [1.232, 5.098, 19.225], [5.734, 5.123, 17.388], [9.408, 6.882, 22.386], [3.973, 10.43, 20.22], [9.361, 10.373, 20.329], [1.756, 8.633, 24.398], [10.531, 5.018, 20.805], [2.905, 6.882, 23.975], [9.041, 3.465, 20.315], [6.691, 3.381, 22.577], [5.542, 10.417, 18.793], [10.465, 10.58, 18.707], [1.245, 1.691, 18.976], [1.441, 3.38, 22.578], [7.013, 5.128, 24.398], [4.766, 0.545, 13.27], [2.68, 0.117, 18.46], [7.572, 6.582, 18.508], [2.907, 3.38, 23.972], [0.668, 6.908, 16.436], [2.535, 6.555, 18.788], [1.434, 6.882, 22.585], [4.924, 3.052, 18.455], [1.432, 10.383, 22.584], [9.023, 6.824, 20.307], [2.903, 10.383, 23.974], [9.448, 8.632, 24.341], [2.644, 5.024, 20.696], [6.508, 8.598, 18.806], [4.198, 1.633, 24.347], [4.163, 3.379, 22.389], [3.94, 3.47, 20.322], [6.683, 6.883, 22.587], [1.761, 5.13, 24.398], [0.319, 8.633, 22.87], [5.574, 5.13, 22.874], [10.227, 8.222, 14.365], [5.329, 1.732, 20.696], [10.5, 8.642, 20.744], [9.404, 10.383, 22.384], [8.09, 5.16, 20.713], [10.404, 3.385, 18.709], [7.008, 8.631, 24.401], [3.62, 5.968, 16.311], [5.406, 8.525, 20.664], [1.755, 1.636, 24.399], [8.299, 4.898, 16.621], [7.106, 0.079, 15.635], [3.078, 8.623, 16.57], [4.202, 5.131, 24.343], [9.448, 1.627, 24.344], [1.259, 1.631, 16.833], [2.514, 3.571, 18.524], [8.664, 0.197, 12.107], [7.459, 9.188, 17.101], [9.545, 2.752, 15.956], [10.56, 1.66, 20.742], [5.978, 7.225, 15.901], [1.301, 8.504, 18.647], [3.873, 3.67, 16.722], [3.163, 7.853, 13.895], [7.296, 1.567, 17.018], [9.957, 3.975, 14.054], [7.506, 3.7, 18.79], [8.074, 1.502, 20.046], [5.657, 7.777, 13.69], [9.569, 9.757, 13.312], [4.927, 7.353, 18.365], [5.159, 5.152, 20.64], [4.149, 1.525, 16.52], [2.963, 1.09, 14.144], [4.808, 2.685, 12.517], [1.896, 7.355, 15.121], [0.568, 0.852, 13.13], [2.698, 0.185, 16.25], [8.547, 7.198, 15.84], [6.28, 1.648, 14.266]]}, "run_times": ["melt and quench of 2 cells with the learned potential PET-MAD, 64 runs (170 atoms): 2,102 to 7,234 s each on 4 vCPUs (AMD EPYC, Intel Xeon).", "r²SCAN relaxation, 128 runs (170 atoms): 391 to 4,549 s each on 16 vCPUs (AMD EPYC, Intel Xeon).", "HSE06 single point, 4 runs (170 atoms): 601 to 2,364 s each on 16 vCPUs (AMD EPYC, Intel Xeon)."]}